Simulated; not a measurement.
{"formula": "KNa2O(OH)", "space_group": "I4mm", "property": "point defect", "of": {"defect": "Ba on K's site"}, "method": {"name": "HSE06 supercell at one k-point, with the atoms held where r²SCAN left them after a search in PBEsol, and corrected for its size", "program": "VASP 6.6.1, with our DFT code for the band gap and the permittivities, and pydefect 0.10.1 for the correction"}, "notes": ["Charges from +1 to −1 were calculated, in a supercell of 54 atoms whose images lie 9.8 Å apart. There, at one mean-value k-point, away from Γ, VASP relaxed ten defect structures with PBEsol, and then, with r²SCAN, the best at each charge that the defect held. A relaxation stops, often at its first step in the second functional, once it is predicted to gain under 4 meV more in the first or 8 meV in the second, and that gain is counted. One that runs out of steps may have up to 50 meV left. The size correction (after Kumagai and Oba) uses a static permittivity of 8.2 to 14.2 by axis.", "Only the nearest neighbours are listed, so longer bonds may be left out.", "The remaining notes are on the crystal's structure and ground state.", "The gap in r²SCAN is typically 20 to 30% too narrow, by our tests."], "caution": "Some of these results are doubtful; see the notes after them.", "structure": {"cell": {"a": 3.901, "c": 10.448}, "sites": [["K", "2a", 0, 0, 0], ["Na", "4b", 0, 0.5, 0.2416], ["O", "2a", 0, 0, 0.364], ["O", "2a", 0, 0, 0.6302], ["H", "2a", 0, 0, 0.4601]], "relaxed_in": "r²SCAN", "starting_structure": "a calculated one, made by putting other elements into a structure from the Materials Project or the Crystallography Open Database and relaxing it with the learned potential PET-OMat"}, "values": {"host_band_gap_eV": 3.84, "stable_charges": [1, 0], "transition_levels": [{"charges": "+1/0", "above_valence_band_eV": 3.8, "below_conduction_band_eV": 0.04, "kind": "shallow donor"}]}, "ground_state": {"method": "r²SCAN", "program": "our DFT code", "energy_above_hull_meV_per_atom": 41, "magnetic_order": "none"}, "notes_on_the_results": {"notes": ["VASP then ran HSE06 on two of the defect's structures and on the perfect cell, with the atoms held. Those are the states that were stable in r²SCAN or might become so, and the hybrid hasn't tested any other charge. The valence-band top is the perfect cell's highest level, moved by r²SCAN's step from its k-point to the true top, and the gap of 3.8 eV is HSE06's by our DFT code.", "As the Fermi level rises through the gap, the defect's charge goes from +1 to 0. (+1/0) is shallow: no deeper state of its electron was found, and a hydrogen-like model with a calculated band mass of 0.41 free-electron masses binds it by roughly 0.04 eV. No negative state was found to be stable in the gap.", "Counting from the valence-band top, the study from r²SCAN's energies, in the same gap, has (+1/0) shallow, about 0.04 eV from the conduction-band bottom by a hydrogen-like model.", "At a charge of +1, it has 4 H at 2.85 Å, 8 O at 2.87 to 3.17 Å, 8 Na at 3.20 to 3.49 Å and 4 K at 3.96 Å, where K had 4 H at 2.79 Å, 8 O at 3.08 to 3.10 Å, 8 Na at 3.19 to 3.33 Å and 4 K at 3.90 Å.", "In HSE06 some of the charge is in a band at a charge of 0, so that state is left out.", "At a charge of −1 the extra electrons spread widely from each of the search's usual starting structures that settled in PBEsol, whose conduction band lies too low. So four distorted starting structures were relaxed again at a k-point where that band lies 0.88 eV higher. None gave a settled structure with those electrons localised in the gap. A DX centre isn't ruled out.", "These further numbers aren't settled. A state at a charge of 0 isn't counted, since some of the charge is in a band. If it is counted, then by HSE06's own states, at +1 and 0, (+1/0) lies 0.43 eV inside the conduction band. The energy of so spread an electron depends on the cell. At its one k-point, the perfect crystal's lowest empty level lies 0.82 eV above the conduction-band bottom, and the electron gains up to 0.18 eV by exchange with itself.", "A shallow level's depth isn't the hybrid's own, since the model takes its mass and permittivity from the study in r²SCAN. HSE06 often makes so wide a gap too narrow, by a few tenths of an eV or, in the widest, by over 2 eV, so levels may lie further from one edge or both than is given, and one just inside the true gap may be missed."], "on_the_method": {"known_error": "Twenty donors' levels were 0.13 eV from measured ones on average, but the eight deeper than 0.1 eV were 0.3 off and the worst 1.2."}}, "run_times": {"this_property": ["Our DFT code, r²SCAN single point (6 atoms, 128 k-points): 5 s on 4 vCPUs (Intel Xeon).", "Our DFT code, HSE06 single point with band energies, 2 runs (6 atoms, 147 k-points): 2.6 min (bands at 2 k-points) and 2.7 min (bands at 1 k-point) on 16 vCPUs (Intel Xeon).", "Our DFT code, r²SCAN single point with band energies (6 atoms, 243 k-points, bands at 4 k-points): 5 s on 4 vCPUs (Intel Xeon).", "Our DFT code, r²SCAN DFPT Γ-point phonons, permittivity and Born charges with their ground state (6 atoms, 128 k-points, further k-points of its own for the field's response): 17 s on 4 vCPUs (Intel Xeon).", "pydefect, finite-size charge corrections, 10 runs: 2 to 3 s each on 4 vCPUs (AMD EPYC), summing to 27 s.", "Its runs, timed or not, include those on the perfect crystal, and the semilocal search for the defect's structures."]}}